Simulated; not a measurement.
{"formula": "GaNpSn2Br8", "space_group": "P2/m", "property": "relaxed structure and formation energy", "method": {"name": "r²SCAN+rVV10", "program": "dft", "known_error": "On compounds of Pa to Cm in our tests, with or without rVV10, it missed over 50 measured formation enthalpies by 0.07 to 0.08 eV per atom and 147 volumes by 2.2% on average."}, "notes": ["A learned potential took the relaxation's first steps, and DFT finished it. No distortion of lower symmetry was looked for, except any that an order of spins or orbitals brings, so the crystal may be unstable against one.", "The values with spin–orbit coupling rest on a further run, with no atom moved and the spins started along c. All the others leave it out. With Pa to Cm we haven't tested the coupling's effect on the formation energy against measurement, and it can differ much between functionals and between programs.", "The hull is built from a list of measured and predicted phases of these elements, in the same method. Most of those were relaxed by a learned potential and then loosely by DFT, which in a few left the potential's cell as it was.", "In our tests the cohesive energies of Th to Cm missed by up to 1 eV per atom.", "A label such as Br1 counts that element's sites, in the structure's order.", "Our list of phases has no other structure of this formula, so none was compared.", "A partly filled 5f shell has several states in r²SCAN, and a calculation can end in one that is up to 0.1 eV per atom above the lowest, with another gap and another ranking of the magnetic orders.", "The moments on neptunium are the spins alone, without the orbital moment, which opposes the spin and is usually as large or larger. The real moments on neptunium, and their order, may be quite different, or they may vanish.", "Neptunium has no stable isotope, so this crystal is radioactive.", "Its gap is called direct or indirect in the zone of the magnetic cell, which is twice as large as the crystal's primitive cell and folds its bands. r²SCAN puts the filled 5f levels of neptunium too high and the empty ones too low, so the real gap may be much wider than r²SCAN's, as it was by 1.5 to 2 eV in our tests of three dioxides.", "With spin–orbit coupling a gap in r²SCAN+rVV10 is usually too narrow, so it needn't be nearer the real one than the gap without.", "r²SCAN+rVV10 can choose the wrong magnetic order, or give one to a crystal that really has none."], "caution": "Some of these results are doubtful; see the notes after them.", "structure": {"cell": {"a": 6.792, "b": 8.742, "c": 7.021, "beta": 90.92}, "sites": [["Ga", "1a", 0, 0, 0], ["Np", "1b", 0, 0.5, 0], ["Sn", "2l", 0.5, 0.2426, 0.5], ["Br", "2m", 0.2583, 0, 0.6419], ["Br", "2n", 0.2332, 0.5, 0.6588], ["Br", "4o", 0.256, 0.261, 0.1448]], "relaxed_in": "r²SCAN+rVV10", "before_relaxation": {"source": "a calculated one from the Alexandria database", "space_group": "P2/m", "cell": {"a": 6.932, "b": 8.936, "c": 7.172, "beta": 90.93}, "sites": [["Ga", "1a", 0, 0, 0], ["Np", "1b", 0, 0.5, 0], ["Sn", "2l", 0.5, 0.2433, 0.5], ["Br", "2m", 0.2749, 0, 0.6527], ["Br", "2n", 0.2468, 0.5, 0.6764], ["Br", "4o", 0.2386, 0.2649, 0.1582]]}}, "values": {"formation_energy_eV_per_atom": -1.082, "energy_above_hull_meV_per_atom": 90, "cohesive_energy_eV_per_atom": 3.31, "band_gap_eV": 1.83, "gap_is_direct": false, "least_direct_gap_eV": 1.87, "density_g_per_cm3": 4.71, "volume_Å3_per_atom": 34.73, "magnetic_order": "antiferromagnetic", "kind_of_order_is_decided_in_this_method": true, "net_moment_μB_per_formula_unit": 0.0, "formation_energy_with_spin_orbit_eV_per_atom": -1.058, "band_gap_with_spin_orbit_eV": 1.62, "dimensions_of_bonding": 3, "is_polar": false, "nearest_neighbours_Å": {"Sn–Br": 2.87, "Np–Br": 2.89, "Ga–Br": 3.03}, "neighbours": {"Ga": "6 Br (4 at 3.03 and 2 at 3.09 Å) [GaBr₆ octahedron, angles 82 to 98°]", "Np": "6 Br at 2.89 Å [NpBr₆ octahedron]", "Sn": "6 Br (2 at 2.87, 2 at 2.98 and 2 at 3.11 Å) [SnBr₆ octahedron, angles 85 to 94°]", "Br1": "2 Sn at 2.87 Å and 1 Ga at 3.09 Å", "Br2": "1 Np at 2.89 Å and 2 Sn at 3.11 Å", "Br3": "1 Np at 2.89 Å, 1 Sn at 2.98 Å and 1 Ga at 3.03 Å"}, "lowest_mixture_of_other_formulas": [{"formula": "SnBr2", "space_group": "Pnma", "share_of_atoms": 0.375, "formation_energy_eV_per_atom": -0.832, "structure_is_from": "the Materials Project"}, {"formula": "NpBr3", "space_group": "P6_3/m", "share_of_atoms": 0.333, "formation_energy_eV_per_atom": -1.952, "structure_is_from": "the Materials Project"}, {"formula": "GaBr2", "space_group": "C2/m", "share_of_atoms": 0.25, "formation_energy_eV_per_atom": -0.838, "structure_is_from": "Alexandria"}, {"formula": "Sn", "share_of_atoms": 0.042}], "energy_above_that_mixture_meV_per_atom": 90}, "notes_on_the_results": {"notes": ["Through its 6 Br, Ga shares edges with 2 Np, and corners with 8 Sn. Through its 6 Br, Np shares edges with 2 Ga, and corners with 8 Sn. Through its 6 Br, Sn shares edges with 2 Sn, and corners with 4 Ga and 4 Np.", "The formation energy is relative to α-Ga, α-Np, grey Sn and solid Br₂.", "Against the structure on which the magnetic orders were first compared, the lowest one's relaxation strains the crystal by up to 1.4%."]}, "run_times": {"relaxation_and_ground_state": ["The learned potential PET-OMat, first guess at the structure, which DFT may not use (12 atoms): 14 s on 4 vCPUs (Intel Xeon).", "r²SCAN+rVV10 single point, 4 runs (12 atoms, 24 k-points, spin-polarised): from 94 s (light settings) to 9.7 min on 4 vCPUs (Intel Xeon), summing to 22 min.", "r²SCAN+rVV10 single point, 7 runs (24 atoms, 12 k-points, spin-polarised, light settings): 40 s to 2.6 min each on 16 vCPUs (Intel Xeon), summing to 10 min.", "r²SCAN+rVV10 relaxation, 5 runs (spin-polarised): from 3.2 min (12 atoms, 96 k-points, 2 steps) to 16 min (24 atoms, 12 k-points, 2 steps) on 16 vCPUs (Intel Xeon), summing to 38 min.", "r²SCAN+rVV10 relaxation (24 atoms, 60 k-points, spin-polarised, 8 steps): 42 min on 32 vCPUs (Intel Xeon).", "r²SCAN+rVV10 relaxation, with its SCF unconverged (24 atoms, 12 k-points, spin-polarised): 6.9 min on 16 vCPUs (Intel Xeon).", "r²SCAN+rVV10 single point with band energies, 4 runs (24 atoms, spin-polarised): from 2.5 min (8 k-points, bands at 12 k-points) to 7.5 min (60 k-points, bands at 58 k-points) on 16 vCPUs (Intel Xeon), summing to 24 min.", "r²SCAN+rVV10+SOC single point with band energies, 2 runs (24 atoms, 8 k-points): 46 min (bands at 12 k-points) and 1.9 h (with a search for the band edges over many further k-points) on 16 vCPUs (Intel Xeon).", "Together these used 87 vCPU-hours."]}}